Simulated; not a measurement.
{"formula": "Na2Al2ZrS6", "space_group": "C2/m", "property": "spin–orbit splittings at the band edges", "method": {"name": "r²SCAN with spin–orbit coupling", "program": "dft", "known_error": "In our tests on 11 semiconductors with no atom heavier than tellurium, r²SCAN's split-off energies were typically 5% under the measured ones (in Carrier and Wei, arXiv:cond-mat/0403409), while its gaps are usually too narrow, and its spin splittings have had only one test against measurement (Sakano et al., arXiv:1205.3005)."}, "notes": ["The bands, and so the gap, were made self-consistent with spin–orbit coupling, with no atom moved.", "The crystal has an inversion, which with time reversal keeps every level twofold, so no band's spins are split.", "Coordinates of k are in the reciprocal axes of the conventional cell.", "The remaining notes are on the crystal's structure and ground state.", "The gap in r²SCAN is typically 20 to 30% too narrow, by our tests."], "structure": {"cell": {"a": 6.206, "b": 10.773, "c": 7.014, "beta": 106.95}, "sites": [["Na", "4g", 0, 0.1634, 0], ["Al", "4h", 0, 0.332, 0.5], ["Zr", "2c", 0, 0, 0.5], ["S", "4i", 0.2834, 0, 0.2966], ["S", "8j", 0.2395, 0.1752, 0.7047]], "relaxed_in": "r²SCAN", "starting_structure": "a calculated one from the Alexandria database"}, "values": {"r²SCAN_gap_without_the_coupling_eV": 1.87, "r²SCAN_gap_with_the_coupling_eV": 1.86, "valence_top_at": "Γ", "conduction_bottom_at": "near k = (0.53, 0.41, −0.29)", "valence_spin_splitting_meV": 0, "valence_spin_splitting_coefficient_α_eV_Å": 0, "conduction_spin_splitting_meV": 0, "conduction_spin_splitting_coefficient_α_eV_Å": 0}, "ground_state": {"method": "r²SCAN", "program": "dft", "energy_above_hull_meV_per_atom": 43, "magnetic_order": "none"}, "notes_on_the_results": {"notes": ["Without the coupling, neither edge is a threefold level that lies clear of the other bands, so no split-off energy is given."]}, "run_times": {"this_property": ["r²SCAN+SOC single point with band energies (11 atoms, 45 k-points, with a search for the band edges over many further k-points): 11 s on 16 vCPUs (Intel Xeon)."]}}